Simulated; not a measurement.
{"material": "amorphous La₄₉Hf₃₁Al₂₀ oxide", "nominal_atomic_percent": {"Al": 7.53, "Hf": 11.68, "La": 18.46, "O": 62.34}, "how_its_cells_were_made": "The learned potential PET-MAD-S 1.6 cooled 6 melts of about 100 atoms (starting temperature 4300 to 4500 K) at 95 to 98 K/ps, with its pressure corrected to DFT's, to 45% of their starting temperature, and then to 300 K in a few ps. VASP, in r²SCAN+rVV10 without spin, then relaxed each glass's atoms and volume at 0 K. Springs kept the hot anions from pairing. So fast a quench leaves more disorder than a real glass has, and the composition may really crystallise or unmix.", "cell": "Number 1 of 6. One cell's values scatter about the glass's.", "atoms_in_the_cell": {"Al": 7, "Hf": 12, "La": 19, "O": 63}, "structure": {"method": "A learned potential's quench, last relaxed in r²SCAN+rVV10 by our DFT code.", "cubic_cell_side_angstrom": 11.357, "positions_angstrom": {"Al": [[2.63, 0.63, 3.56], [0.51, 5.54, 7.22], [0.27, 11.08, 8.78], [3.23, 1.12, 8.84], [7.6, 9.17, 4.48], [6.8, 7.42, 9.22], [6.82, 6.26, 7.03]], "Hf": [[10.58, 4.83, 1.86], [9.23, 4.04, 5.93], [10.72, 0.71, 1.56], [2.8, 4.13, 8.55], [10.78, 8.77, 0.28], [5.63, 1.83, 10.33], [8.24, 7.16, 1.38], [3.63, 7.41, 8.39], [8.1, 1.31, 4.58], [5.07, 7.53, 2.09], [0.53, 2.5, 7.0], [4.41, 7.64, 5.16]], "La": [[5.64, 5.2, 10.94], [4.91, 2.22, 6.07], [7.47, 10.31, 10.94], [0.19, 2.8, 10.4], [3.01, 2.46, 1.13], [10.78, 10.73, 4.9], [6.15, 10.09, 7.4], [2.34, 4.47, 4.37], [6.58, 4.63, 3.76], [2.36, 10.32, 11.15], [9.28, 5.43, 9.77], [7.98, 2.53, 1.09], [9.84, 8.64, 7.98], [8.4, 1.48, 8.19], [2.45, 10.57, 6.42], [1.83, 6.23, 11.1], [5.49, 11.01, 2.71], [9.81, 7.03, 4.6], [1.66, 8.4, 3.11]], "O": [[10.43, 7.46, 10.12], [5.12, 6.45, 6.69], [2.03, 11.08, 8.91], [4.05, 8.81, 3.34], [1.65, 10.62, 4.08], [4.44, 2.78, 8.77], [9.78, 0.97, 3.35], [6.32, 0.71, 0.58], [2.5, 8.23, 9.69], [6.47, 6.12, 1.62], [6.81, 5.68, 8.75], [5.35, 8.36, 9.22], [7.43, 3.13, 5.5], [8.41, 10.31, 8.7], [3.87, 5.67, 9.46], [3.78, 8.75, 6.84], [7.59, 10.8, 3.83], [9.25, 3.82, 7.91], [3.88, 6.57, 0.9], [6.94, 2.08, 3.16], [9.73, 1.99, 5.94], [1.87, 2.21, 8.62], [2.15, 6.1, 7.57], [9.52, 4.67, 3.77], [10.22, 6.95, 1.91], [1.09, 1.07, 5.91], [4.05, 0.55, 4.63], [4.13, 0.4, 7.47], [1.13, 5.15, 2.33], [10.83, 1.3, 8.53], [6.05, 9.0, 5.25], [2.63, 6.83, 4.66], [2.08, 2.26, 3.24], [11.26, 10.18, 1.84], [1.33, 8.26, 0.77], [7.91, 7.84, 3.32], [8.97, 9.12, 5.58], [11.12, 4.96, 11.2], [10.42, 6.48, 7.04], [3.3, 0.16, 1.94], [7.6, 7.23, 10.71], [5.23, 3.22, 0.56], [7.88, 5.67, 5.79], [8.89, 9.0, 0.83], [0.1, 4.29, 5.91], [1.04, 1.1, 0.4], [7.53, 7.82, 7.67], [11.23, 10.14, 10.22], [5.32, 6.5, 3.84], [2.61, 3.45, 6.59], [6.4, 0.46, 9.16], [7.39, 2.9, 10.15], [10.42, 2.84, 1.35], [4.58, 3.75, 4.38], [3.76, 0.91, 10.54], [8.64, 5.06, 0.82], [0.09, 8.51, 4.67], [0.04, 10.2, 7.27], [9.22, 0.63, 0.29], [2.33, 3.84, 10.65], [6.02, 9.09, 1.29], [7.1, 0.65, 6.29], [0.6, 4.34, 8.51]]}}, "density": {"method": "The volume that VASP's r²SCAN+rVV10 gave after the learned potential's quench.", "known_error": "It was 4% from the measured density (root mean square) in 45 oxide glasses and dense films.", "g_per_cm3": 6.78}, "thermal_conductivity": {"method": "Calculated by the harmonic theory of Allen and Feldman, in r²SCAN+rVV10 without spin, by our plane-wave PAW DFT code. That relaxed the cell's atoms again at its volume, to 0.003 eV/Å, and found its force constants by perturbation theory, at 500 eV and Γ. They were interpolated to 4×4×4 wavevectors, with the long-ranged forces of the Born charges. A mode's diffusivity sums its couplings to the others by the heat flux, and we gave that sum's delta function a Gaussian's standard deviation of 0.96 meV, which is four spacings of the lower half of the modes. The modes have Bose–Einstein statistics, and the structure is frozen at every temperature. Anharmonicity, the long free paths of sound waves, any electrons' heat and a film's interfaces are left out.", "known_error": "It usually reads low, and it failed its check on films. For about 55 bulk oxide glasses at room temperature, it gave a median 0.8 of the measured value, and 0.65 to 1.1 for eight in ten. About a quarter of those were measured as diffusivities, which we multiplied by our own heat capacities. For 19 oxide and nitride films the median was 0.8 too, but that range was 0.5 to 1.6, and it predicted the changes between one laboratory's films no better than assuming none. In–Zn and In–Ga–Zn oxides read 0.45 to 0.75, and no oxide of Hf or Zr could be checked. Other temperatures are nearly unchecked, and the cold values can be much lower still, as Si₃N₄'s was at 100 K.", "at_300_k_w_per_m_k": 0.728, "along_x_y_and_z_at_300_k_w_per_m_k": [0.715, 0.763, 0.705], "by_temperature_w_per_m_k": {"100 K": 0.391, "150 K": 0.525, "200 K": 0.619, "250 K": 0.683, "300 K": 0.728, "400 K": 0.782, "500 K": 0.812, "600 K": 0.83}}, "dielectric_response": {"method": "Perturbation theory in r²SCAN+rVV10 by our DFT code, on a shifted 2×2×2 mesh, with the ions' part from the harmonic modes at Γ. One soft mode can dominate that part in a cell.", "known_error": "These weren't themselves checked against measurements. In 356 oxide cells both constants were a median 2% above those of a method in VASP, whose static constant erred by about 25% against measured oxides. That one was 1.6 to 1.8 times too high for five of nine films with much La or Zr, and only 0.4 to 0.6 of the four highest measured constants, those of Nb₂O₅, SrTa₂O₆, LaLuO₃ and a bismuth borate.", "electronic_dielectric_constant": 4.04, "static_dielectric_constant": 22.5, "mean_born_charges_e": {"Al": 2.7, "Hf": 4.71, "La": 4.15, "O": -2.45}}, "run_times": ["r²SCAN+rVV10 relaxation, perturbation theory with a field and Allen–Feldman sums in our DFT code (101 atoms): 695 s on 16 vCPUs (AMD EPYC)."]}